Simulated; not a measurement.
{"formula": "BaRhZn2In", "space_group": "P4/mmm", "property": "orbital make-up of the electronic states", "method": {"name": "r²SCAN, with Löwdin's projections of the states", "program": "our DFT code", "known_error": "In our tests on 61 crystals, our DFT code and VASP agreed within 0.05 eV on a centre and 1 point on a share nine times in ten, but another choice of orbitals often changes a share by 10 to 60% of itself, and typically moves a centre by 0.1 eV, or by 0.3 for an early metal's d and 0.7 for a metal's p."}, "notes": ["Our DFT code projects the states on free atoms' orbitals, made orthogonal by Löwdin's method, and our own script averages over energy, so counts and shares are approximate.", "A shell's centre is the mean energy of the middle 80% of its filled states, over all its element's atoms, and its marks are the means around their 10% and 90% points. Its count includes its share of the bonds, so a formally empty shell has one too.", "In our tests against measurement (in arXiv:1505.05245 and arXiv:2007.11150), r²SCAN put the d states of Zn and Cd 1.6 to 3.2 eV too high.", "Energies are from the Fermi level, and states are counted down to −12 eV, or −17 for Ba 5p, Zn 3d, In 5s and In 5p. A shell may have gaps between its marks, so its centre is a mean and needn't be a level. Weight in a distant band can pull a mark far out, and the centre too.", "Densities of states are of both spins, and are converged to about 5%, except beside narrow peaks and in dips. Those at the Fermi level are averaged over about 0.1 eV, so beside a steep edge they take in its tail.", "The rest of the states lies in shells that aren't named, such as most elements' outer s, or in no orbital, as between the atoms. Most metals' empty p shells aren't projected on, so their neighbours' counts and shares take in part of that weight.", "The empty d shell of Ba is projected on for the shares, and not for the counts.", "The d shell of Ba is wide enough to take in part of the neighbours' states, so its weight at the Fermi level can be too high.", "These states are calculated without spin–orbit coupling, which would split Ba 5p and In 5p."], "structure": {"cell": {"a": 4.937, "c": 5.063}, "sites": [["Ba", "1a", 0, 0, 0], ["Rh", "1d", 0.5, 0.5, 0.5], ["Zn", "2e", 0, 0.5, 0.5], ["In", "1c", 0.5, 0.5, 0]], "relaxed_in": "r²SCAN", "starting_structure": "a calculated one from the Alexandria database"}, "values": {"filled_shells": {"Ba 5p": {"electrons_per_atom": 6.0, "centre_eV": -14.29, "lower_mark_eV": -14.5, "upper_mark_eV": -14.2}, "Rh 4d": {"electrons_per_atom": 8.7, "centre_eV": -2.6, "lower_mark_eV": -4.2, "upper_mark_eV": -1.7}, "Zn 3d": {"electrons_per_atom": 10.0, "centre_eV": -7.1, "lower_mark_eV": -7.3, "upper_mark_eV": -7.0}, "In 5s": {"electrons_per_atom": 1.5, "centre_eV": -5.62, "lower_mark_eV": -7.2, "upper_mark_eV": -3.2}, "In 5p": {"electrons_per_atom": 2.7, "centre_eV": -2.24, "lower_mark_eV": -6.0, "upper_mark_eV": -0.4}}, "states_at_the_fermi_level_per_eV_per_atom": 0.48, "mean_states_per_eV_per_atom_in_ranges_from_the_fermi_level": {"−1.5 to 0 eV": 0.36, "−0.3 to 0 eV": 0.39, "0 to 0.3 eV": 0.58, "0 to 1.5 eV": 0.47}, "shares_at_the_fermi_level_percent": {"Ba 5d": 50, "In 5p": 18, "Rh 4d": 16, "In 5s": 1, "Zn 3d": 1, "the rest": 14}, "states_at_the_fermi_level_per_eV_per_atom_of_its_element": {"Ba 5d": 1.2, "Rh 4d": 0.38, "Zn 3d": 0.007, "In 5s": 0.015, "In 5p": 0.44}}, "ground_state": {"method": "r²SCAN", "program": "our DFT code", "energy_above_hull_meV_per_atom": 73, "magnetic_order": "none"}, "notes_on_the_results": {"notes": ["Within 1.5 eV of the Fermi level the density of states, per eV and atom and averaged over about 0.1 eV, is highest (0.72) at +0.30 eV. It stays above half of that from −0.28 to +0.62 eV. Within 1.5 eV of the Fermi level it is lowest (0.26) at +0.75 eV."]}, "run_times": {"this_property": ["Our DFT code, r²SCAN single point with density of states, 2 runs (5 atoms, 7×7×7 k-mesh, 13×13×13 k-mesh for the density of states): 24 to 26 s each on 4 vCPUs (AMD EPYC).", "Of these, the runs added for the analysis of the shells (methods run: r²SCAN) used 1.7 vCPU-minutes.", "Of these, the runs added for the analysis of the Fermi level (methods run: r²SCAN) used 96 vCPU-seconds.", "A calculation may also rest on runs that weren't added for it."]}}